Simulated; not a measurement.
{"property": "how strain changes a point defect's energies", "host": "fcc Cu", "formula": "Cu", "defect": "Fe on a site of Cu", "symbol": "Fe_Cu", "method": "Plane-wave PAW DFT, in a supercell of 108 sites with 6×6×6 k-points, Methfessel–Paxton smearing of 0.2 eV and the defect's own symmetry, at 0 K and without vibrations, dispersion or spin–orbit coupling. It started on that site and was rattled and relaxed, and no other site was searched. PBEsol relaxed the atoms to 0.005 eV/Å without strain, and to 0.01 at each strain of the series. r²SCAN and RPBE each moved the atoms again, without strain. Each method has its own lattice and elastic constants, and its cutoff's middle is 390 eV in PBEsol, 570 eV in r²SCAN and 390 eV in RPBE. Each relaxed cell was searched for lower electronic states of that symmetry. A strained one starts from the unstrained structure and magnetic order, so another form may come lower under strain. Dipoles come from the stress less the perfect supercell's, averaged over the defect's own symmetry.", "known_error": "On about 4×4×4 k-points the main method (PBEsol, or RPBE in Fe, Co and Ni) missed 63 measured volumes of solutes and vacancies in elemental metals by just over 25% of their mean size on average, with every clear sign right, which narrowly fails a mark that was set beforehand. It was worst in iron and for both vacancies that were checked, whose contractions came out about twice the measured ones. No compound was checked. The series' departures from straight lines depend on the k-mesh, and are unsure.", "definitions": "Strain and stress are positive in tension. The conventional cell's a lies along x and its b in the plane of x and y, and tensors are listed as xx, yy, zz, yz, xz and xy. The elastic dipole is minus the formation energy's slope in the strain, with the atoms' chemical potentials fixed. The relaxation volume is that energy's slope in the pressure, where 1 Å³ is 6.24 meV/GPa. It's the crystal's change of volume at a fixed number of sites. An atom's listed neighbours are only its nearest, and may leave out bonds that are over about a tenth longer. Under biaxial strain the crystal is a film on the named plane with a free face, and under uniaxial stress a bar along the named direction with free sides, both by linear elasticity.", "notes": [], "host_crystal": {"space_group": "Fm-3m", "a_b_c_Å": {"PBEsol": [3.563, 3.563, 3.563], "r²SCAN": [3.576, 3.576, 3.576], "RPBE": [3.673, 3.673, 3.673]}, "volume_per_atom_Å3": {"PBEsol": 11.31, "r²SCAN": 11.43, "RPBE": 12.39}, "bulk_modulus_GPa": {"PBEsol": 168, "r²SCAN": 162, "RPBE": 124}, "elastic_constants_in_PBEsol_GPa": {"C11": 210, "C12": 148, "C44": 93}}, "structure_in_PBEsol": {"point_group_within_0.04_Å": "m-3m", "in_words": "One Fe has 12 Cu at 2.52 Å, and lies on a site of Cu, which in the perfect crystal has 12 neighbours at a mean 2.52 Å. The largest moments, in μB, are 2.54 on Fe.", "nearest_atoms_Å": ["Fe 0.00 0.00 0.00", "Cu 1.78 1.78 0.00", "Cu 1.78 0.00 1.78", "Cu 1.78 0.00 -1.78", "Cu -1.78 1.78 0.00", "Cu -1.78 -1.78 0.00", "Cu 0.00 -1.78 -1.78", "Cu -1.78 0.00 1.78", "Cu 0.00 1.78 1.78", "Cu 0.00 -1.78 1.78", "Cu 1.78 -1.78 0.00", "Cu -1.78 0.00 -1.78", "Cu 0.00 1.78 -1.78"]}, "change_in_the_cell's_moment_μB": {"PBEsol": 2.7, "r²SCAN": 3.0, "RPBE": 2.8}, "guest's_moment_μB": {"PBEsol": 2.5, "r²SCAN": 2.9, "RPBE": 2.8}, "Bader_charges_and_volumes_in_PBEsol": "Fe +0.31 e and 11.1 Å³", "elastic_dipole_eV": {"PBEsol": [0.5, 0.5, 0.5, 0.0, 0.0, 0.0], "r²SCAN": [1.3, 1.3, 1.3, 0.0, 0.0, 0.0], "RPBE": [0.5, 0.5, 0.5, 0.0, 0.0, 0.0]}, "relaxation_volume_Å3": {"PBEsol": 0.5, "r²SCAN": 1.3, "RPBE": 0.6}, "slopes_of_the_formation_energy": {"meV_per_%_of_biaxial_strain": {"(1 1 1)": {"PBEsol": -6, "r²SCAN": -17, "RPBE": -6}}, "meV_per_%_of_strain_under_uniaxial_stress": {"[1 0 0]": {"PBEsol": -1, "r²SCAN": -2, "RPBE": -1}}}, "agreement_of_the_methods": "Each of the defect's volumes and slopes has 3 methods. Of the 2 that aren't close to zero, they agree on every sign, and their range is a median 65% of the largest size.", "series_in_PBEsol": {"hydrostatic_pressure": {"volume_change_%": [-1.5, 0.0, 1.5], "pressure_GPa": [2.62, 0.0, -2.42], "defect": {"change_in_formation_energy_meV": [7, 0, -7], "mean_distance_from_Fe_to_its_12_nearest_Cu_Å": [2.507, 2.519, 2.532]}}, "biaxial_strain_on_(1 1 1)": {"strain_%": [-2.0, -1.0, 0.0, 1.0, 2.0], "stress_GPa": [-7.39, -3.45, 0.0, 3.0, 5.59], "volume_change_per_unit_strain": 1.28, "defect": {"change_in_formation_energy_meV": [8, 5, 0, -7, -15], "mean_distance_from_Fe_to_its_12_nearest_Cu_Å": [2.498, 2.509, 2.519, 2.53, 2.541]}}, "uniaxial_stress_along_[1 0 0]": {"strain_%": [-1.0, 0.0, 1.0], "stress_GPa": [-0.84, 0.0, 0.92], "volume_change_per_unit_strain": 0.17, "defect": {"change_in_formation_energy_meV": [0, 0, -2], "mean_distance_from_Fe_to_its_12_nearest_Cu_Å": [2.518, 2.519, 2.521]}}}, "run_times": ["PBEsol relaxation, in the DFT code (108 atoms): 41 s on 32 vCPUs (AMD EPYC).", "PBEsol relaxation and search for lower states of the perfect supercell, in the DFT code (108 atoms): 97 s on 16 vCPUs (AMD EPYC).", "PBEsol relaxation and search for lower states, in the DFT code (108 atoms): 101 s on 32 vCPUs (AMD EPYC).", "PBEsol relaxations and searches for lower states under strain of the perfect supercell, in the DFT code, 3 runs (108 atoms): 188 to 778 s each on 16 vCPUs (AMD EPYC).", "PBEsol relaxations and searches for lower states under strain, in the DFT code, 3 runs (108 atoms): 186 to 692 s each on 32 vCPUs (AMD EPYC).", "r²SCAN relaxation and search for lower states of the perfect supercell, in the DFT code (108 atoms): 183 s on 16 vCPUs (AMD EPYC).", "r²SCAN relaxation and search for lower states, in the DFT code (108 atoms): 202 s on 32 vCPUs (AMD EPYC).", "RPBE relaxation and search for lower states of the perfect supercell, in the DFT code (108 atoms): 114 s on 16 vCPUs (AMD EPYC).", "RPBE relaxation and search for lower states, in the DFT code (108 atoms): 129 s on 32 vCPUs (AMD EPYC)."]}